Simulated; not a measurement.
{"formula": "WMo3", "space_group": "Fm-3m", "property": "pair of antisites", "of": {"defect": "Mo and W on each other's sites", "charge": 0}, "method": {"name": "r²SCAN supercell, relaxed in a fixed cell", "program": "dft", "known_error": "It wasn't checked against measurement; in seven tests a larger cell changed it by up to 0.34 eV, and may change it by more where the two atoms aren't neighbours or leave their sites."}, "notes": ["Two nearby atoms of unlike elements, from among Mo and W, were exchanged in a supercell of 64 atoms that repeats every 10.9 Å, and all atoms were relaxed in the fixed cell.", "An element's sites are numbered in the order in which the structure lists them.", "The values leave out spin–orbit coupling."], "values": {"energy_to_exchange_two_nearby_atoms_eV": 0.01}, "structure": {"cell": {"a": 6.311}, "sites": [["W", "4a", 0, 0, 0], ["Mo", "4b", 0.5, 0.5, 0.5], ["Mo", "8c", 0.25, 0.25, 0.25]], "relaxed_in": "r²SCAN", "starting_structure": "a calculated one from the Open Quantum Materials Database"}, "ground_state": {"method": "r²SCAN", "program": "dft", "energy_above_hull_meV_per_atom": 1, "magnetic_order": "none"}, "notes_on_the_results": {"notes": ["The cheapest pair is Mo1–W (3.16 Å), whose exchange takes 0.01 eV.", "The mean distance to the atoms that were nearest to each site goes from 2.73 to 2.73 Å with W on Mo1's site (8 Mo) and from 2.73 to 2.73 Å with Mo on W's site (8 Mo).", "A learned potential (PET-OMat) gave DFT its first guesses, and found no other low minimum by pushing the atoms around this pair, leaving aside any in which it goes back. Also relaxed: Mo2–W (2.73 Å), 0.02 eV higher."]}, "run_times": {"this_property": ["The learned potential PET-OMat, relaxations of a supercell with an antisite pair (64 atoms, 2 defect positions): 20 s on 16 vCPUs (AMD EPYC).", "r²SCAN relaxation in a fixed cell, 3 runs (64 atoms, 3×3×3 k-mesh): from 57 s (4 steps) to 84 s (5 steps) on 16 vCPUs (AMD EPYC), summing to 3.3 min.", "r²SCAN single point, 6 runs (64 atoms): from 83 s (3×3×3 k-mesh, spin-polarised) to 3.6 min (6×6×6 k-mesh) on 16 vCPUs (AMD EPYC), summing to 13 min.", "r²SCAN single point, 2 runs (4 atoms): 4 s (432 k-points) and 6 s (3,456 k-points) on 4 vCPUs (AMD EPYC).", "Together these used 4.5 vCPU-hours.", "Its runs, timed or not, include those on the perfect crystal."]}}